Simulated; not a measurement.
{"formula": "Ca2AgGa", "space_group": "Fm-3m", "property": "plasma frequency and Fermi velocity", "method": {"name": "r²SCAN", "program": "The DFT code and BoltzTraP2 26.3.1", "known_error": "In our tests on 28 metals, its plasma frequencies missed the measured ones by 13% in the median and were mostly too high, most of all in the magnets Fe and FeSn, at 1.7 and 2.6 times the measured."}, "notes": ["BoltzTraP2 interpolated the bands from 84 irreducible k-points. The sums over the Fermi surface are at 300 K, without spin–orbit coupling. The plasma frequency is Drude's, unscreened. All electrons are taken to have one mean free path λ, which isn't calculated. Correlations that make electrons heavier are left out."], "values": {"plasma_frequency_eV": 5.6, "rms_fermi_velocity_1e5_m_per_s": 7.1, "resistivity_times_mean_free_path_1e-16_ohm_m2": 11.6}, "structure": {"cell": {"a": 7.335}, "sites": [["Ca", "8c", 0.25, 0.25, 0.25], ["Ag", "4a", 0, 0, 0], ["Ga", "4b", 0.5, 0.5, 0.5]], "relaxed_in": "r²SCAN", "starting_structure": "a calculated one from the Alexandria database"}, "ground_state": {"method": "r²SCAN", "program": "dft", "energy_above_hull_meV_per_atom": 46, "magnetic_order": "none"}, "notes_on_the_results": {"notes": ["On their own k-mesh, these sums have 0.59 states per eV and atom at the Fermi level."]}, "run_times": {"this_property": ["r²SCAN single point with band energies, 3 runs (4 atoms, 432 k-points): from 6 s (bands at 35 k-points) to 19 s (bands at 320 k-points) on 4 vCPUs (Intel Xeon), summing to 38 s.", "BoltzTraP2, band interpolation and Boltzmann transport, 2 runs (4 atoms, 3 bands): 7 s (84 irreducible k-points) and 8 s (35 irreducible k-points) on 4 vCPUs (AMD EPYC).", "Together these used 3.5 vCPU-minutes."]}}